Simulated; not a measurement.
{"subject": "Diffusion of one Cu adatom on Ti(0001) under 1.5% of biaxial tension", "series": ["Adatoms on Ti(0001) under 1.5% of biaxial tension, in which the adatom changes", "Cu adatoms on Ti(0001), under strain, in which the biaxial strain changes"], "substrate": "The cell has Ti₆₄ and one adatom, in 11.78 × 11.78 Å at 60°, and is 22.2 Å high. It was cut from the hcp crystal (a = 2.901 Å in PBEsol, and r²SCAN+rVV10's c/a of 1.580), with close-packed rows along x, and its lowest 32 atoms are held. In PBEsol the slab's moments of over 0.3 μB are all parallel. The clean slab was relaxed in each semilocal method, also from one random shake, which found nothing lower by over 0.02 eV. No other reconstruction was tried, whatever the real face does.", "method": {"PBEsol": "Plane-wave PAW in the DFT code, with a cutoff of 420 eV (the middle of a smooth one), 3 × 3 k-points centred on Γ, Gaussian smearing of 0.15 eV extrapolated to zero, and a dipole correction. Spin is collinear, with a free moment. Each site and saddle is converged to 0.03 eV/Å on DFT's own forces, and each saddle's DFT curvature along its path is negative or nearly zero, unless a doubt says otherwise. Forces had an SCF tolerance of 1e-6 eV an atom, which is looser than the default. Each energy had the default, and the program's search for lower electronic states. In a magnetic slab that search keeps the order of the slab's moments.", "r²SCAN+rVV10": "Converged in the same way at its own lattice constant (+0.9%), with a cutoff of 450 eV. Its points began at PBEsol's, and it had no search of its own for other sites or paths.", "RPBE": "Converged in the same way at its own lattice constant (+2.3%), with a cutoff of 420 eV. PBEsol's points didn't give its barriers, so it had a search of its own, from those paths.", "search": "The learned potential PET-MAD-S v1.6.0, corrected to this case's 11 PBEsol points, proposed the structures. From 6 unlike places it found 2 sites and traced 1 path between sites, and 4 exchanges with one surface atom, of which DFT followed the lowest if it came within about 0.6 eV of the hops. Every energy here is DFT's, but which sites a saddle joins, and the stability of each point in other directions, rest on that corrected potential. An exchange that DFT didn't follow can still end far below the adatom's lowest site.", "left_out": "The energies have no zero-point or thermal part, and no spin–orbit coupling. The cell is neutral, and the surface has no defects but those named."}, "known_errors": ["No measurement on a strained, capped, alloyed or partly covered metal was compared. Against 87 measured barriers on flat faces, mostly of metals, r²SCAN+rVV10's median error is 26% (0.08 eV), more often too high than too low, which misses our mark of 20%. Between cases that share an adatom or a substrate and differ by over 0.1 eV, it has the right order in 169 of 186 pairs, with a mean error of 47% of the mean difference. The measurements have errors too, and those of different laboratories sometimes differ severalfold. On the 67 that all three have, the median errors are 25% in r²SCAN+rVV10, 26% in PBEsol and 19% in RPBE.", "Against 26 measured adsorption energies of metal atoms, nearly all on metals, r²SCAN+rVV10's median error is 26% (0.53 eV; always guessing the measured median gives 15%), and it binds too strongly in 21. That misses our mark of 10%.", "A harder search from other starts, begun on another potential, was made for 24 random cases of this sort. It changed none of 31 barriers by over 0.03 eV, and 2 more had a value in only one of the searches. Rearranged structures are only met by chance, and it met one over 0.1 eV below the usual search's lowest in 1 of those cases. In one its lowest site was 1.6 eV (20%) higher.", "In 15 random cases on flat metals, two more layers with a finer k-mesh and more vacuum changed barriers by a mean of 0.01 eV (2% of their mean size) and at most 0.03 eV, and adsorption energies by a mean of 0.04 eV (1% or less of their mean size) and at most 0.14 eV. In 1 case the larger cell gave no barrier. In one more the two cells' lowest sites were unlike structures, 2.8 eV apart.", "In 11 random cases on flat metals, a wider cell changed barriers by a mean of 0.01 eV (3% of their mean size) and at most 0.07 eV, and adsorption energies by a mean of 0.04 eV (1% of their mean size) and at most 0.11 eV. In one more the two cells' lowest sites were unlike structures, 1.1 eV apart."], "meanings": "An adsorption energy is from the clean slab and the free atom, and is negative where the atom binds. A barrier for hopping is the highest saddle on the lowest route that was found from the adatom's lowest site to a copy of it, less that site's energy. A structure counts as rearranged, and not as a site, if an atom of the slab has left its place, or if the adatom lies over 2 Å below where it would touch the slab from above (by covalent radii).", "energies_eV": {"barrier for hopping, in the easiest direction": {"PBEsol": 0.029, "r²SCAN+rVV10": 0.049, "RPBE": 0.031}, "adsorption energy": {"PBEsol": -3.861, "r²SCAN+rVV10": -3.601, "RPBE": -3.019}}, "agreement_between_methods": ["The barrier for hopping spans 0.020 eV among these 3 methods, or 55% of their mean size.", "The adsorption energy spans 0.842 eV among these 3 methods, or 24% of their mean size.", "They agree on the sign of each energy that more than one of them gives."], "rates_per_second": {"about": "At 25, 100, 250 and 400 °C, for crossing one copy of that saddle from the site that its barrier counts from, by transition-state theory with no tunnelling or recrossing. Every method takes PBEsol's prefactors, which treat the adatom alone, on a held slab, as a quantum harmonic oscillator. The prefactors haven't been checked against measurements, and an error of 0.1 eV in a barrier changes a rate 49-fold at 25 °C and 5.6-fold at 400 °C.", "hopping, in the easiest direction": {"prefactor": "2.1e12, 2.1e12, 2.1e12, 2.1e12 (from vibrations of 2.4, 2.4 and 5.0 THz at the site, and 2.7 and 5.0 THz across the saddle)", "note": "The barrier is under 3 kT from 25 °C in PBEsol, r²SCAN+rVV10 and RPBE. The motion is then no longer by separate hops, and the rate is only a scale.", "PBEsol": "6.7e11, 8.4e11, 1.1e12, 1.2e12", "r²SCAN+rVV10": "3.1e11, 4.5e11, 6.9e11, 8.8e11", "RPBE": "6.2e11, 7.9e11, 1.0e12, 1.2e12", "fastest_over_slowest": "2.2, 1.9, 1.6, 1.4"}}, "routes_in_PBEsol": {"barrier for hopping, in the easiest direction": "Routes of this height span the whole plane. On the corrected potential one of them has 2 moves, of 1.7 and 1.7 Å, and advances by (3.0, 0.0) Å."}, "sites_and_saddles_in_PBEsol": {"lowest site": {"place": "an fcc hollow (above no atom of the second layer)", "nearest_neighbours_A": "3 Ti at 2.52", "height_over_the_clean_slab's_outermost_atom_A": 1.8, "most_displaced_atom_of_the_slab": "Ti, by 0.08 Å", "adatom's_Hirshfeld_moment_muB_along_the_top_layer's": 0.02, "change_in_the_work_function_eV": -0.06, "atoms_around_the_adatom_A": "Cu 0.00 0.00 0.00; Ti 1.48 0.86 -1.85; Ti -1.50 0.85 -1.84; Ti -0.01 -1.72 -1.84; Ti 2.90 -1.68 -1.73; Ti -0.01 3.35 -1.73; Ti -2.92 -1.68 -1.73"}, "saddle of the hop": {"energy_over_the_lowest_site_eV": 0.029, "place": "0.3 Å from an hcp hollow (above an atom of the second layer)", "nearest_neighbours_A": "2 Ti at 2.48, 1 Ti at 2.61", "height_over_the_clean_slab's_outermost_atom_A": 1.81, "most_displaced_atom_of_the_slab": "Ti, by 0.11 Å", "adatom's_Hirshfeld_moment_muB_along_the_top_layer's": 0.02, "change_in_the_work_function_eV": -0.06, "adatom's_rough_share_of_the_motion_along_the_path": 0.69, "atoms_around_the_adatom_A": "Cu 0.00 0.00 0.00; Ti -0.26 1.59 -1.89; Ti 1.25 -1.02 -1.89; Ti -1.66 -0.96 -1.77; Ti 2.66 1.53 -1.71; Ti -3.19 1.57 -1.75; Ti -0.24 -3.54 -1.75; Ti -0.26 -0.15 -3.98"}}, "in_the_other_searches": {"RPBE": {"lowest site": {"place": "an fcc hollow (above no atom of the second layer)", "nearest_neighbours_A": "2 Ti at 2.60, 1 Ti at 2.61", "size_of_the_adatom's_moment_muB": 0.12}, "saddle of the easiest hop": {"place": "a bridge", "nearest_neighbours_A": "2 Ti at 2.52, 1 Ti at 3.01", "size_of_the_adatom's_moment_muB": 0.11}}}, "clean_surface": {"work_function_eV": {"PBEsol": 4.42, "r²SCAN+rVV10": 4.02, "RPBE": 3.94}, "top_layer's_d_band_centre_from_the_Fermi_level_eV": {"PBEsol": {"Ti": 1.02}}, "largest_Hirshfeld_moment_of_an_atom_muB": {"PBEsol": 0.86, "r²SCAN+rVV10": 1.74, "RPBE": 1.25}}, "free_atom": {"moment_muB": {"PBEsol": 1.0, "r²SCAN+rVV10": 1.0, "RPBE": 1.0}}, "run_times": ["r²SCAN+rVV10 relaxation of a bulk metal in the DFT code (2 atoms): 12 s on 8 vCPUs (AMD EPYC).", "r²SCAN+rVV10 relaxation of a clean slab (64 atoms): 1,852 s on 16 vCPUs (AMD EPYC).", "PBEsol relaxation of a bulk metal in the DFT code (2 atoms): 9 s on 8 vCPUs (AMD EPYC).", "PBEsol relaxation of a clean slab, 2 runs (64 atoms): 82 to 551 s each on 16 vCPUs (Intel Xeon).", "search for sites and paths on the learned potential PET-MAD-S v1.6.0 (65 atoms): 276 s on 8 vCPUs (AMD EPYC).", "PBEsol single points that steer the search in the DFT code, 2 runs (65 atoms): 436 to 1,134 s each on 16 vCPUs (Intel Xeon).", "search for sites and paths on the learned potential PET-MAD-S v1.6.0, corrected to the DFT points so far, 5 runs (65 atoms): 104 to 309 s each on 8 vCPUs (AMD EPYC, Intel Xeon).", "PBEsol points that settle a minimum, and its search for lower states, in the DFT code, 2 runs (65 atoms): 697 to 1,225 s each on 16 vCPUs (Intel Xeon).", "PBEsol points that settle a saddle, and its search for lower states, in the DFT code (65 atoms): 579 s on 16 vCPUs (AMD EPYC 9R45).", "PBEsol single point of a clean slab, with the search for lower states, in the DFT code (64 atoms): 774 s on 16 vCPUs (Intel Xeon).", "PBEsol states of a free atom in the DFT code (1 atoms): 11 s on 8 vCPUs (AMD EPYC).", "PBEsol single points for the adatom's vibrations in the DFT code, 2 runs (65 atoms): 312 to 440 s each on 16 vCPUs (AMD EPYC, Intel Xeon).", "r²SCAN+rVV10 single point of a clean slab, with the search for lower states, in the DFT code (64 atoms): 624 s on 16 vCPUs (Intel Xeon 6975P-C).", "r²SCAN+rVV10 states of a free atom in the DFT code (1 atoms): 31 s on 8 vCPUs (AMD EPYC).", "r²SCAN+rVV10 points that settle a minimum, and its search for lower states, in the DFT code, 2 runs (65 atoms): 665 to 760 s each on 16 vCPUs (AMD EPYC, Intel Xeon).", "r²SCAN+rVV10 points that settle a saddle, and its search for lower states, in the DFT code (65 atoms): 716 s on 16 vCPUs (AMD EPYC).", "RPBE relaxation of a bulk metal in the DFT code (2 atoms): 9 s on 8 vCPUs (AMD EPYC).", "RPBE relaxation of a clean slab, 2 runs (64 atoms): 195 to 760 s each on 16 vCPUs (Intel Xeon, Intel Xeon Platinum 8488C).", "RPBE single point of a clean slab, with the search for lower states, in the DFT code (64 atoms): 773 s on 16 vCPUs (AMD EPYC).", "RPBE states of a free atom in the DFT code (1 atoms): 11 s on 8 vCPUs (AMD EPYC).", "RPBE points that settle a minimum, and its search for lower states, in the DFT code, 2 runs (65 atoms): 728 to 823 s each on 16 vCPUs (AMD EPYC, Intel Xeon).", "RPBE points that settle a saddle, and its search for lower states, in the DFT code (65 atoms): 975 s on 16 vCPUs (Intel Xeon 6975P-C).", "RPBE single points that steer the search in the DFT code (65 atoms): 116 s on 16 vCPUs (Intel Xeon 6975P-C)."]}